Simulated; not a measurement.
{"formula": "BaMn(SO4)2", "space_group": "P321", "property": "effective masses", "method": {"name": "r²SCAN+U without spin–orbit coupling or phonons, as the bare bands' conductivity masses, averaged over each edge's carriers at 300 K", "program": "The DFT code and BoltzTraP2 26.3.1"}, "notes": ["A carrier's mass is the harmonic mean over directions.", "The distance to the next band is the least at one k-point, among the states within 0.1 eV of the edge.", "A density-of-states mass is that of one band with both spins which would hold as many carriers.", "The moments are held in their order, which a real crystal may have lost at 300 K. Another order, even of nearly the same energy, can halve or double a heavy mass.", "These masses can depend strongly on the U, and with the same U two codes differed by a quarter in one of our tests. Real carriers in such a crystal may hop as small polarons, which are left out.", "Coordinates of k are in the reciprocal axes of the conventional cell.", "The remaining notes are on the crystal's structure and ground state.", "In our tests on oxides of divalent Mn or Ni, the gap in r²SCAN with a U was mostly too narrow, by up to 1.8 eV.", "r²SCAN+U can choose the wrong magnetic order, or give one to a crystal that really has none."], "caution": "Some of these results are doubtful; see the notes after them.", "structure": {"cell": {"a": 5.106, "c": 7.653}, "sites": [["Ba", "1a", 0, 0, 0], ["Mn", "1b", 0, 0, 0.5], ["S", "2d", "1/3", "2/3", 0.2519], ["O", "2d", "1/3", "2/3", 0.0582], ["O", "6g", 0.112, 0.7527, 0.3128]], "relaxed_in": "r²SCAN+U (U = 1.7 eV on Mn)", "starting_structure": "a calculated one, made by putting other elements into a structure from the Materials Project or the Crystallography Open Database and relaxing it with the learned potential PET-OMat"}, "values": {"electron_mass_mₑ": 2.0, "electron_masses_by_direction_mₑ": {"in the ab plane": 2.1, "along c": 1.9}, "electron_density_of_states_mass_mₑ": 1.2, "effective_density_of_conduction_states_at_300_K_per_cm3": 3.4e+19, "conduction_bottom_at": "Γ", "distance_to_the_next_conduction_band_of_its_spin_eV": 0.28, "distance_to_the_conduction_bottom_of_the_other_spin_eV": 0.02, "hole_mass_mₑ": 13, "hole_masses_by_direction_mₑ": {"in the ab plane": 16, "along c": 9.4}, "hole_density_of_states_mass_mₑ": 17, "effective_density_of_valence_states_at_300_K_per_cm3": 1.7e+21, "valence_top_at": "near k = (0, 0.08, 0.39)", "distance_to_the_next_valence_band_of_its_spin_eV": 0.0, "distance_to_the_valence_top_of_the_other_spin_eV": 0.9}, "ground_state": {"method": "r²SCAN+U", "program": "dft", "energy_above_hull_meV_per_atom": 18, "magnetic_order": "ferromagnetic", "kind_of_order_is_decided_in_this_method": false}, "notes_on_the_results": {"notes": ["The remaining notes are on the crystal's structure and ground state.", "The magnetic order is undecided, since the lowest states are too close to rank with confidence.", "The gap depends on the order: in r²SCAN+U and on the same k-points, another state, with opposed spins and no net moment, has a gap that is 0.10 eV wider."], "on_the_method": {"known_error": "We have no test on magnets or on bands as narrow as its holes', whose masses depend strongly on the functional and the U, and whose real carriers often hop as small polarons."}}, "run_times": {"this_property": ["r²SCAN+U single point with band energies, 5 runs (12 atoms, 288 k-points, spin-polarised): from 9 s (bands at 50 k-points) to 70 s (bands at 320 k-points) on 16 vCPUs, summing to 2.7 min.", "r²SCAN+U single point with band energies (12 atoms, 288 k-points, bands at 1 k-point, spin-polarised): 50 s on 4 vCPUs (Intel Xeon).", "BoltzTraP2, band interpolation and Boltzmann transport (12 atoms, 7 bands, 232 irreducible k-points): 7 s on 4 vCPUs (AMD EPYC).", "Together these used 47 vCPU-minutes."]}}